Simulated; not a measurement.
{"formula": "Rb4PbU3S12", "space_group": "Im-3m", "property": "relaxed structure and formation energy", "method": {"name": "r²SCAN+rVV10", "program": "dft", "known_error": "On compounds of Pa to Cm in our tests, with or without rVV10, it missed over 50 measured formation enthalpies by 0.07 to 0.08 eV per atom and 147 volumes by 2.2% on average. Its competing phases and elements may have used any of our builds. Put on one zero, their energies agreed within 0.13 meV per atom in nine of ten, but about one magnetic run in fifty ended in another state."}, "notes": ["A learned potential took the relaxation's first steps, and DFT finished it. No distortion of lower symmetry was looked for, except any that an order of spins or orbitals brings, so the crystal may be unstable against one.", "The values with spin–orbit coupling rest on a further run, with no atom moved. All the others leave it out. With Pa to Cm we haven't tested the coupling's effect on the formation energy against measurement, and it can differ much between functionals and between programs.", "The hull is built from a list of measured and predicted phases of these elements, in the same method. Most of those were relaxed by a learned potential and then loosely by DFT, which in a few left the potential's cell as it was.", "In our tests the cohesive energies of Th to Cm missed by up to 1 eV per atom.", "Without spin–orbit coupling, which lowers free atoms of Tl, Pb, Bi and Po, the cohesive energy is too high.", "A label such as S1 counts that element's sites, in the structure's order.", "The formation energy is relative to bcc Rb, fcc Pb, α-U and orthorhombic S₈.", "Our list of phases has no other structure of this formula, so none was compared.", "Uranium has no stable isotope, so this crystal is radioactive.", "Its two gaps alone don't show whether spin–orbit coupling has inverted the bands.", "Without spin–orbit coupling, the gap in r²SCAN+rVV10 of a compound of Pb, Bi or Po can be far wider than the real one, as it is in PbTe and Bi₂Te₃.", "With spin–orbit coupling a gap in r²SCAN+rVV10 is usually too narrow, unless the bands are inverted, so it needn't be nearer the real one than the gap without."], "caution": "Some of these results are doubtful; see the notes after them.", "structure": {"cell": {"a": 10.413}, "sites": [["Rb", "8c", 0.25, 0.25, 0.25], ["Pb", "2a", 0, 0, 0], ["U", "6b", 0, 0.5, 0.5], ["S", "12d", 0.25, 0, 0.5], ["S", "12e", 0.2671, 0, 0]], "relaxed_in": "r²SCAN+rVV10", "before_relaxation": {"source": "a calculated one from the Alexandria database", "space_group": "Im-3m", "cell": {"a": 10.53}, "sites": [["Rb", "8c", 0.25, 0.25, 0.25], ["Pb", "2a", 0, 0, 0], ["U", "6b", 0, 0.5, 0.5], ["S", "12d", 0.25, 0, 0.5], ["S", "12e", 0.2687, 0, 0]]}}, "values": {"formation_energy_eV_per_atom": -1.356, "energy_above_hull_meV_per_atom": 68, "cohesive_energy_eV_per_atom": 4.42, "band_gap_eV": 0.68, "density_g_per_cm3": 4.85, "volume_Å3_per_atom": 28.23, "magnetic_order": "none", "formation_energy_with_spin_orbit_eV_per_atom": -1.364, "band_gap_with_spin_orbit_eV": 0.36, "dimensions_of_bonding": 3, "is_polar": false, "nearest_neighbours_Å": {"U–S": 2.43, "Pb–S": 2.78, "Rb–S": 3.68}, "neighbours": {"Rb": "12 S (6 at 3.68 and 6 at 3.69 Å) [RbS₁₂ cuboctahedron]", "Pb": "6 S at 2.78 Å [PbS₆ octahedron]", "U": "6 S (2 at 2.43 and 4 at 2.60 Å) [US₆ octahedron]", "S1": "2 U at 2.60 Å (180° apart) and 4 Rb at 3.68 Å", "S2": "1 U at 2.43 Å, 1 Pb at 2.78 Å and 4 Rb at 3.69 Å"}, "lowest_mixture_of_other_formulas": [{"formula": "RbUS3", "space_group": "Pm-3m", "share_of_atoms": 0.625, "formation_energy_eV_per_atom": -1.635, "structure_is_from": "Alexandria"}, {"formula": "Rb3Pb2US6", "space_group": "C2/m", "share_of_atoms": 0.3, "formation_energy_eV_per_atom": -1.342, "structure_is_from": "Alexandria"}, {"formula": "S", "share_of_atoms": 0.075}], "energy_above_that_mixture_meV_per_atom": 68}, "notes_on_the_results": {"notes": ["Through its 6 S, Pb shares corners with 6 U. Through its 6 S, U shares corners with 2 Pb and 4 U (U–S–U 180°). That count leaves out Rb.", "No moments survive from a start with parallel spins.", "Whether the band gap is direct is left open, since the calculated cell is nearly 4 copies of a smaller one, whose bands it folds together."]}, "run_times": {"relaxation_and_ground_state": ["The learned potential PET-OMat, first guess at the structure, which DFT may not use (20 atoms): 6 s on 4 vCPUs (AMD EPYC).", "r²SCAN+rVV10 single point, 3 runs (20 atoms): from 16 s (3×3×3 k-mesh) to 34 s (3×3×3 k-mesh, spin-polarised) on 4 vCPUs (Intel Xeon), summing to 71 s.", "r²SCAN+rVV10 relaxation (20 atoms, 32 k-points, 4 steps): 51 s on 16 vCPUs (Intel Xeon).", "r²SCAN+rVV10 single point with band energies (20 atoms, 4×4×4 k-mesh, bands at 19 k-points): 12 s on 16 vCPUs (Intel Xeon).", "r²SCAN+rVV10 single point with band energies (20 atoms, 4×4×4 k-mesh, bands at 4 k-points): 41 s on 4 vCPUs (Intel Xeon).", "r²SCAN+rVV10+SOC single point with band energies, 2 runs (20 atoms, 3×3×3 k-mesh): 17 s (bands at 6 k-points) and 25 s (with a search for the band edges over many further k-points) on 16 vCPUs (Intel Xeon).", "Together these used 36 vCPU-minutes."]}}